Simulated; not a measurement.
{"formula": "CdF2", "space_group": "Fm-3m", "property": "the optical frequencies, with the atoms that move in each", "method": {"name": "lattice dynamics at Γ, starting from the crystal as relaxed in HSE06+D3", "program": "our DFT code", "run_in": "HSE06+D3", "as_run": ["Our DFT code calculated the vibrations at Γ by perturbation theory in HSE06+D3, for the relaxed crystal."], "in_general": "The harmonic frequencies at the zone centre of the primitive cell are calculated in the ground state's own method and magnetic order, for a metal or an insulator. They leave out the longitudinal shift, anharmonicity and the rest of the zone, so they can't show that a crystal is stable. Against 15 or more crystals' measurements, r²SCAN's and HSE06's highest frequency was typically 2 or 3% off, more if soft. Our DFT code gives the force constants, or VASP the forces on displaced atoms, from which our own scripts take them. The scripts impose the crystal's symmetry and the acoustic sum rule, and find the modes."}, "notes": ["Our DFT code calculated the vibrations at Γ by perturbation theory in HSE06+D3, for the relaxed crystal."], "structure": {"cell": {"a": 5.378}, "sites": [["Cd", "4a", 0, 0, 0], ["F", "8c", 0.25, 0.25, 0.25]], "relaxed_in": "HSE06+D3", "starting_structure": "a measured one from the Crystallography Open Database"}, "values": {"lowest_optical_vibration_at_Γ_in_cm⁻¹": 217, "highest_vibration_at_Γ_without_the_longitudinal_shift_in_cm⁻¹": 312}, "notes_on_the_results": {"notes": ["Optical vibrations at Γ in cm⁻¹, each with the element that has the largest share of its kinetic energy: 217 (×3, 75% F), 312 (×3, 100% F). In a polar crystal these are the transverse frequencies.", "Each element's frequency in cm⁻¹, if one of its atoms moved in every primitive cell, all in step, with the other atoms held, as a root mean square over sites and directions: Cd 109 and F 258. That leaves out the forces between an atom and its own copies, the nearest 3.8 Å away, so an atom that moved alone could be far faster. The root mean square of all the frequencies at Γ, with the three acoustic ones as zero, is 220 cm⁻¹."]}, "run_times": {"this_calculation": ["Our DFT code, HSE06+D3 DFPT Γ-point phonons with their ground state (3 atoms, 6×6×6 k-mesh): 2.1 min on 16 vCPUs (Intel Xeon)."]}}